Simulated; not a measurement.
{"formula": "RbAm(CO3)2", "space_group": "C2/c", "property": "effective masses", "method": {"name": "r²SCAN without spin–orbit coupling or phonons, as the bare bands' conductivity masses, averaged over each edge's carriers at 300 K", "program": "The DFT code and BoltzTraP2 26.3.1"}, "notes": ["A carrier's mass is the harmonic mean over directions.", "The distance to the next band is the least at one k-point, among the states within 0.1 eV of the edge.", "A density-of-states mass is that of one band with both spins which would hold as many carriers.", "The moments are held in their order, which a real crystal may have lost at 300 K. Another order, even of nearly the same energy, can halve or double a heavy mass.", "Values are capped at 50 mₑ. A heavier mass is only rough, and the interpolation's noise can make it far too light.", "In reality an actinide's 5f bands are much changed by spin–orbit coupling and by correlation, which are left out, so the figures for any edge that is made of them are only a rough guide.", "Coordinates of k are in the reciprocal axes of the conventional cell.", "The remaining notes are on the crystal's structure and ground state.", "Nearly all the compounds of Am from which the hull is built are copies of like elements' compounds, so a missing competing phase is likelier than usual.", "A partly filled 5f shell has several states in r²SCAN, and a calculation can end in one that is up to 0.1 eV per atom above the lowest, with another gap and another ranking of the magnetic orders. In our tests against measurement, r²SCAN bound trivalent americium too weakly, by about 0.8 eV for each Am atom, and tetravalent by 0.4. So it can make americium divalent where it really isn't.", "The ground state's moments on americium are the spins alone, without the orbital moments that spin–orbit coupling brings. In trivalent americium, the usual kind, the orbital moment cancels the spin, so americium may really have no moment.", "r²SCAN puts the filled 5f levels of americium too high and the empty ones too low, so the real gap may be much wider than r²SCAN's, as it was by 1.5 to 2 eV in our tests of three dioxides.", "The ground state's two gaps alone don't show whether spin–orbit coupling has inverted the bands.", "With spin–orbit coupling a gap in r²SCAN is usually too narrow, unless the bands are inverted, so it needn't be nearer the real one than the gap without.", "r²SCAN can choose the wrong magnetic order, or give one to a crystal that really has none."], "caution": "Some of these results are doubtful; see the notes after them.", "values": {"electron_mass_mₑ": 17, "electron_masses_by_direction_mₑ": {"along b": 12, "at 2° from a": 13, "at 2° from the normal to the ab plane": "over 50"}, "electron_density_of_states_mass_mₑ": 9.6, "effective_density_of_conduction_states_at_300_K_per_cm3": 7.5e+20, "conduction_bottom_at": "zone-boundary point k = (0, 1, 0)", "distance_to_the_next_conduction_band_of_its_spin_eV": 0.0, "distance_to_the_conduction_bottom_of_the_other_spin_eV": 2.5, "hole_mass_mₑ": 6.5, "hole_masses_by_direction_mₑ": {"along b": 3.9, "at 5° from a": 5.5, "at 5° from the normal to the ab plane": 46}, "hole_density_of_states_mass_mₑ": 5.1, "effective_density_of_valence_states_at_300_K_per_cm3": 2.8e+20, "valence_top_at": "Γ", "distance_to_the_next_valence_band_of_its_spin_eV": 0.0, "distance_to_the_valence_top_of_the_other_spin_eV": 1.62}, "structure": {"cell": {"a": 8.91, "b": 9.721, "c": 7.132, "beta": 111.84}, "sites": [["Rb", "4e", 0, 0.1243, 0.25], ["Am", "4e", 0, 0.6019, 0.25], ["C", "8f", 0.2327, 0.3849, 0.2593], ["O", "8f", 0.0901, 0.3881, 0.1123], ["O", "8f", 0.1725, 0.2157, 0.7215], ["O", "8f", 0.2332, 0.0141, 0.6169]], "relaxed_in": "r²SCAN", "starting_structure": "a guess, made by putting other elements into another crystal's structure, with its cell estimated from like compounds, by learned potentials and a fit to DFT's volumes"}, "ground_state": {"method": "r²SCAN", "program": "dft", "energy_above_hull_meV_per_atom": 0, "magnetic_order": "ferromagnetic", "kind_of_order_is_decided_in_this_method": false}, "notes_on_the_results": {"notes": ["Electrons, whose edge lies at the zone-boundary point k = (0, 1, 0): 11.6 mₑ along b, 13.4 at 2° from a and 56 at 2° from the normal to the ab plane, with a harmonic mean of 16.8. Their density-of-states mass, that of one band with both spins which would hold as many carriers as all their valleys do, is 9.64 mₑ. At the edge's own wavevector, the next band of its spin lies 0.06 eV higher. Among the states within 0.1 eV of the edge, that vertical distance falls to zero. The other spin's edge lies about 2.50 eV higher.", "The gap of these bands, 0.63 eV, is well under HSE06's, 3.27, so their edges may be other states than the real ones, or have other shapes.", "The remaining notes are on the crystal's structure and ground state.", "The magnetic order is undecided, since the lowest states are too close to rank with confidence.", "The gap depends on the order: in r²SCAN and on the same k-points, another state, with opposed spins and no net moment, has a gap that is 0.07 eV wider."], "on_the_method": {"known_error": "We have no test on magnets or on bands as narrow as its electrons' and holes', whose masses depend strongly on the functional, and whose real carriers often hop as small polarons."}}, "run_times": {"this_property": ["r²SCAN single point with band energies, 5 runs (20 atoms, 144 k-points, spin-polarised): from 52 s (bands at 14 k-points) to 2.4 min (bands at 261 k-points) on 16 vCPUs (Intel Xeon), summing to 9.7 min.", "BoltzTraP2, band interpolation and Boltzmann transport (20 atoms, 9 bands, 307 irreducible k-points): 5 s on 4 vCPUs (AMD EPYC).", "Together these used 2.6 vCPU-hours."]}}